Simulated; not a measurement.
{"formula": "Cs2CuCl2F4", "space_group": "I4/mmm", "property": "orbital make-up of the electronic states", "method": {"name": "r²SCAN, with Löwdin's projections of the states", "program": "our DFT code", "known_error": "In our tests on 61 crystals, our DFT code and VASP agreed within 0.05 eV on a centre and 1 point on a share nine times in ten, but another choice of orbitals often changes a share by 10 to 60% of itself, and typically moves a centre by 0.1 eV, or by 0.3 for an early metal's d and 0.7 for a metal's p."}, "notes": ["Our DFT code projects the states on free atoms' orbitals, made orthogonal by Löwdin's method, and our own script averages over energy, so counts and shares are approximate.", "A shell's centre is the mean energy of the middle 80% of its filled states, over all its element's atoms, and its marks are the means around their 10% and 90% points. Its count includes its share of the bonds, so a formally empty shell has one too.", "What a shell has below the lowest energy that is counted, as in the 2s bands of N, O and F, is left out, so its count can be short.", "Energies are from the valence-band top, and states are counted down to −12 eV, or −17 for Cs 5p. A shell may have gaps between its marks, so its centre is a mean and needn't be a level. Weight in a distant band can pull a mark far out, and the centre too.", "The shares of the highest filled and the lowest empty state are means over any states that are degenerate with them. Those within 0.3 eV can differ, since a flatter band nearby can outweigh that state.", "The rest of the states lies in shells that aren't named, such as most elements' outer s, or in no orbital, as between the atoms. Most metals' empty p shells aren't projected on, so their neighbours' counts and shares take in part of that weight.", "The empty d shell of Cs isn't projected on, so the other atoms' shares take in part of that weight.", "These states are calculated without spin–orbit coupling, which would split Cs 5p.", "The remaining notes are on the crystal's structure and ground state.", "r²SCAN can choose the wrong magnetic order, or give one to a crystal that really has none."], "caution": "The crystal's structure or ground state is in some doubt; see the notes after the results.", "structure": {"cell": {"a": 7.019, "c": 7.59}, "sites": [["Cs", "4d", 0, 0.5, 0.25], ["Cu", "2a", 0, 0, 0], ["Cl", "4e", 0, 0, 0.3637], ["F", "8h", 0.1876, 0.1876, 0]], "relaxed_in": "r²SCAN", "starting_structure": "a calculated one from the Alexandria database"}, "values": {"filled_shells": {"Cs 5p": {"electrons_per_atom": 6.0, "centre_eV": -6.25, "lower_mark_eV": -6.8, "upper_mark_eV": -5.1}, "Cu 3d": {"electrons_per_atom": 9.0, "centre_eV": -2.31, "lower_mark_eV": -4.5, "upper_mark_eV": -0.8}, "Cl 3p": {"electrons_per_atom": 4.9, "centre_eV": -3.31, "lower_mark_eV": -6.4, "upper_mark_eV": -1.5}, "F 2p": {"electrons_per_atom": 5.7, "centre_eV": -2.6, "lower_mark_eV": -4.4, "upper_mark_eV": -1.2}}, "shares_within_0.3_eV_of_the_valence_band_top_percent": {"F 2p": 58, "Cu 3d": 40, "Cl 3p": 1, "the rest": 2}, "shares_within_0.3_eV_of_the_conduction_band_bottom_percent": {"Cl 3p": 82, "F 2p": 6, "Cu 3d": 3, "the rest": 10}, "shares_of_the_highest_filled_state_percent": {"F 2p": 58, "Cu 3d": 39, "Cl 3p": 1, "the rest": 2}, "shares_of_the_lowest_empty_state_percent": {"Cl 3p": 84, "F 2p": 5, "the rest": 11}}, "ground_state": {"method": "r²SCAN", "program": "our DFT code", "energy_above_hull_meV_per_atom": 58, "magnetic_order": "antiferromagnetic"}, "notes_on_the_results": {"notes": ["The highest energy at which Cs 5p holds most of the states is −5.49 eV, and the next band begins 0.15 eV above that.", "The remaining notes are on the crystal's structure and ground state.", "Without a U, the gap in r²SCAN of a compound with moments on an open d shell can be several times too narrow."]}, "run_times": {"this_property": ["Our DFT code, r²SCAN single point with density of states (18 atoms, 75 k-points, 600-point k-mesh for the density of states, spin-polarised): 95 s on 16 vCPUs (Intel Xeon)."]}}